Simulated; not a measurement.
{"material": "amorphous Si₉₅La₅ oxynitride with 79% N", "family": "silicate glasses and oxynitrides", "design": {"base": "Si", "second": "La", "second_percent": 5, "third": null, "third_percent": 0, "fourth": null, "fourth_percent": 0, "nitrogen": 79}, "nominal_atomic_percent": {"La": 2.07, "N": 46.3, "O": 12.31, "Si": 39.32}, "method": "One cell of this glass, which learned potentials quenched from the melt and DFT then relaxed. One cell's values scatter about the glass's. Springs kept the hot anions from pairing. So fast a quench leaves more disorder than a real glass has, and the composition may really crystallise or unmix. VASP then calculated the cells in r²SCAN+rVV10 at one k-point, without spin. A cell counts as relaxed if no force is over 0.15 eV/Å. A learned potential proposes how the ions follow a strain or a field, and directions in which it slides are pinned. That can leave one cell's modulus a fifth too high. The moduli are Voigt's averages, an upper bound. Neighbours are counted within 1.32 times the cation's usual distance to its three nearest anions, and their means are over the cations. The mean bond length averages each kind of bond's median. The formation energy is from the elements' crystals and molecules, whose runs had their own cutoff and k-meshes, with no correction. The electrons' responses are plain r²SCAN's. The spectrum is of independent electrons on a finer mesh, with the empty bands raised by HSE06's shift. Tauc's line is fitted where α is 30,000 to 200,000 per cm, and no gap is given where it ends well below the cells' lowest transitions. The index is at 633 nm, from ε∞ in a finite field, with that spectrum's dispersion.", "check_against_measurements": {"summary": "Against measurements on dense films and bulk glasses of oxides and oxynitrides, this method's mean error, and its root-mean-square error in a change, were: density 1% low and 5% (45 cases); Young's modulus 18% low and 21% (29 cases); index 1% high and 3% (34 cases); dielectric constant κ 3% low and 37% (76 cases); Tauc gap 13% low and 23% (31 cases, and 1 with no value). Over amorphous materials of all sorts, they were 1% high and 2% for 50 bond lengths, and 1% high and 13% for 53 coordination numbers. No formation energy or thermal conductivity was compared.", "properties": {"density": {"bar": "met", "least_change_taken_as_resolved": "12%"}, "Young's modulus": {"bar": "missed, with an error in a change of 21% (23% among films), against a bar of 11% and 64% for predicting no change", "least_change_taken_as_resolved": "26%"}, "refractive index": {"bar": "missed, with an error in a change of 4.1% among films, against a bar of 3.5% and 19% for predicting no change", "least_change_taken_as_resolved": "7%"}, "dielectric constant κ": {"bar": "missed, with an error in a change of 37% (45% among films), against a bar of 15% and 90% for predicting no change", "least_change_taken_as_resolved": "45%"}, "Tauc gap": {"bar": "missed, with an error in a change of 23%, against a bar of 9% and 39% for predicting no change", "least_change_taken_as_resolved": "26%"}, "mean bond length": {"bar": "missed, with an error in a change of 2.7% among films, against a bar of 2% and 22% for predicting no change", "least_change_taken_as_resolved": "4%"}, "mean coordination number": {"bar": "missed, with an error in a change of 13% (15% among films), against a bar of 10% and 69% for predicting no change", "least_change_taken_as_resolved": "17%"}}}, "atoms_in_the_cell": {"La": 2, "N": 46, "O": 12, "Si": 39}, "density_g_per_cm3": 3.088, "youngs_modulus_gpa": 199.063, "mean_coordination": 4.146, "mean_bond_length_angstrom": 1.808, "formation_energy_ev_per_atom": -1.433, "bulk_modulus_gpa": 136.282, "shear_modulus_gpa": 79.21, "failures": [], "structure_from_the_learned_potential": {"cubic_cell_side_angstrom": 10.587, "positions_angstrom": {"La": [[5.375, 8.023, 7.58], [2.453, 5.094, 8.248]], "N": [[1.44, 0.382, 10.296], [9.219, 8.948, 3.223], [9.738, 10.182, 8.847], [0.463, 5.426, 9.944], [3.253, 1.738, 1.362], [0.477, 2.099, 4.713], [1.32, 9.473, 7.03], [7.285, 9.352, 9.989], [1.699, 3.087, 9.875], [5.857, 8.248, 1.637], [3.632, 8.596, 8.665], [7.282, 0.009, 1.811], [0.061, 4.974, 3.858], [4.1, 8.744, 3.754], [0.495, 1.634, 7.678], [6.678, 3.92, 9.347], [2.968, 0.788, 8.341], [0.837, 8.168, 10.259], [0.547, 4.388, 6.654], [3.401, 7.178, 1.183], [2.99, 0.826, 3.928], [4.857, 5.397, 7.782], [2.301, 3.386, 3.822], [2.837, 6.075, 3.721], [6.588, 3.536, 6.575], [8.354, 7.226, 1.052], [8.633, 5.303, 5.745], [0.635, 7.242, 2.194], [6.547, 6.785, 9.451], [7.112, 9.83, 4.699], [9.889, 9.702, 1.055], [8.989, 2.513, 5.954], [0.708, 3.352, 1.618], [8.675, 1.099, 3.454], [4.156, 10.368, 6.276], [7.283, 4.19, 3.939], [3.036, 7.504, 6.151], [5.79, 5.535, 1.872], [4.743, 3.407, 3.093], [7.523, 1.628, 9.212], [0.495, 6.991, 5.223], [2.429, 9.395, 1.669], [4.585, 10.105, 0.749], [5.341, 0.803, 3.622], [9.577, 10.541, 5.989], [7.447, 7.011, 3.563]], "O": [[7.334, 10.157, 7.505], [8.338, 8.15, 5.884], [5.133, 1.996, 7.861], [0.888, 6.942, 7.841], [9.156, 7.39, 9.045], [9.244, 3.338, 10.454], [7.019, 3.072, 1.344], [6.081, 6.088, 5.556], [4.392, 5.213, 10.13], [3.062, 4.503, 1.403], [2.965, 2.306, 6.209], [4.111, 4.505, 5.445]], "Si": [[5.411, 4.807, 6.361], [0.008, 2.838, 6.553], [9.537, 1.27, 4.886], [1.83, 7.915, 1.09], [6.848, 6.951, 1.946], [4.174, 5.676, 1.074], [1.387, 7.795, 6.499], [9.717, 8.079, 1.819], [8.012, 10.549, 8.999], [6.249, 9.678, 0.773], [7.654, 2.986, 10.395], [8.069, 9.763, 6.133], [4.097, 1.788, 2.897], [6.548, 2.708, 8.142], [0.201, 9.796, 10.217], [2.323, 3.101, 0.961], [7.411, 5.775, 4.639], [1.633, 1.553, 9.048], [3.57, 4.462, 3.914], [4.136, 8.679, 1.781], [3.935, 1.293, 7.075], [6.96, 0.429, 3.442], [6.273, 3.974, 2.535], [2.932, 0.118, 0.72], [8.029, 8.412, 4.253], [0.691, 3.522, 3.317], [2.216, 2.0, 4.79], [4.205, 10.335, 4.533], [7.848, 7.634, 9.999], [10.327, 5.425, 5.551], [0.163, 3.935, 0.015], [8.933, 10.388, 2.266], [7.911, 3.704, 5.535], [0.103, 6.926, 9.334], [0.007, 10.548, 7.372], [3.427, 7.451, 4.561], [5.765, 5.36, 9.214], [1.036, 6.39, 3.628], [2.928, 9.732, 7.743]]}}, "structure_relaxed_by_dft": {"cubic_cell_side_angstrom": 10.592, "positions_angstrom": {"La": [[5.386, 8.044, 7.58], [2.459, 5.103, 8.23]], "N": [[1.449, 0.372, 10.291], [9.221, 8.948, 3.218], [9.738, 10.195, 8.856], [0.477, 5.433, 9.946], [3.251, 1.744, 1.36], [0.477, 2.092, 4.718], [1.322, 9.476, 7.04], [7.288, 9.354, 9.991], [1.694, 3.091, 9.877], [5.863, 8.262, 1.645], [3.647, 8.588, 8.672], [7.284, 0.014, 1.808], [0.059, 4.975, 3.869], [4.104, 8.745, 3.756], [0.501, 1.635, 7.684], [6.665, 3.918, 9.358], [2.977, 0.785, 8.347], [0.827, 8.171, 10.274], [0.545, 4.394, 6.662], [3.405, 7.181, 1.197], [3.002, 0.82, 3.922], [4.854, 5.4, 7.785], [2.3, 3.379, 3.813], [2.83, 6.071, 3.735], [6.593, 3.547, 6.582], [8.356, 7.237, 1.043], [8.63, 5.314, 5.747], [0.636, 7.244, 2.201], [6.546, 6.793, 9.451], [7.121, 9.829, 4.708], [9.903, 9.713, 1.064], [8.993, 2.514, 5.957], [0.709, 3.361, 1.609], [8.672, 1.092, 3.463], [4.163, 10.362, 6.283], [7.289, 4.192, 3.941], [3.03, 7.511, 6.148], [5.791, 5.547, 1.883], [4.747, 3.405, 3.088], [7.523, 1.629, 9.214], [0.491, 6.995, 5.233], [2.432, 9.396, 1.67], [4.585, 10.118, 0.749], [5.353, 0.809, 3.635], [9.58, 10.542, 5.994], [7.464, 7.013, 3.561]], "O": [[7.337, 10.162, 7.508], [8.34, 8.142, 5.898], [5.132, 2.002, 7.853], [0.892, 6.945, 7.849], [9.163, 7.397, 9.039], [9.245, 3.354, 10.449], [7.028, 3.08, 1.347], [6.058, 6.094, 5.54], [4.393, 5.218, 10.135], [3.065, 4.509, 1.407], [2.958, 2.287, 6.202], [4.109, 4.491, 5.442]], "Si": [[5.403, 4.805, 6.361], [0.017, 2.839, 6.557], [9.54, 1.268, 4.892], [1.831, 7.914, 1.097], [6.857, 6.962, 1.946], [4.18, 5.682, 1.076], [1.388, 7.799, 6.5], [9.726, 8.077, 1.815], [8.016, 10.552, 9.006], [6.247, 9.689, 0.77], [7.654, 2.988, 10.397], [8.077, 9.761, 6.139], [4.108, 1.787, 2.892], [6.546, 2.714, 8.143], [0.196, 9.805, 10.224], [2.329, 3.111, 0.957], [7.409, 5.784, 4.641], [1.64, 1.555, 9.051], [3.568, 4.458, 3.906], [4.137, 8.687, 1.794], [3.937, 1.283, 7.075], [6.962, 0.425, 3.443], [6.276, 3.98, 2.541], [2.929, 0.123, 0.725], [8.044, 8.41, 4.26], [0.69, 3.528, 3.313], [2.214, 1.992, 4.775], [4.212, 10.333, 4.538], [7.85, 7.638, 9.994], [10.323, 5.433, 5.561], [0.167, 3.942, 0.008], [8.932, 10.389, 2.266], [7.919, 3.712, 5.544], [0.105, 6.932, 9.337], [0.01, 10.554, 7.378], [3.445, 7.44, 4.569], [5.764, 5.367, 9.218], [1.03, 6.392, 3.638], [2.929, 9.73, 7.756]]}}, "run_times": ["melt and quench on the learned potential PET-MAD-S 1.6 (with VASP's single points, to correct its pressure), 6 runs (99 to 104 atoms): 6,008 to 6,578 s each on 4 vCPUs (AMD EPYC).", "r²SCAN+rVV10 relaxation in VASP, 6 runs (99 to 104 atoms): 355 to 676 s each on 16 vCPUs (AMD EPYC).", "r²SCAN response to a field in VASP, 4 runs (99 to 104 atoms): 1,118 to 1,531 s each on 16 vCPUs (AMD EPYC).", "r²SCAN+rVV10 force constants in VASP, 4 runs (99 to 104 atoms): 420 to 1,091 s each on 16 vCPUs (AMD EPYC).", "r²SCAN+rVV10 elastic constants in VASP, 6 runs (99 to 104 atoms): 657 to 1,403 s each on 16 vCPUs (AMD EPYC).", "HSE06 levels in VASP, 4 runs (99 to 104 atoms): 90 to 157 s each on 16 vCPUs (AMD EPYC, Intel Xeon).", "r²SCAN optical spectrum in VASP, 4 runs (99 to 104 atoms): 528 to 773 s each on 16 vCPUs (AMD EPYC)."]}